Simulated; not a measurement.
{"formula": "K3LiPu2O9", "space_group": "P-3m1", "property": "relaxed structure and formation energy", "method": {"name": "r²SCAN+U (U = 1 eV on Pu)", "program": "dft", "known_error": "On 18 oxides and halides of Np and Pu in our tests, each left out of the fit of its elements' energies, it missed measured formation enthalpies by 0.04 eV per atom on average, but, partly against estimated enthalpies, it put some halides 0.05 to 0.27 too low."}, "notes": ["A learned potential took the relaxation's first steps, and DFT finished it. No distortion of lower symmetry was looked for, except any that an order of spins or orbitals brings, so the crystal may be unstable against one.", "The values with spin–orbit coupling rest on a further run, with no atom moved and the spins started along c. All the others leave it out.", "The hull is built from a list of measured and predicted phases of these elements, in the same method. Most of those were relaxed by a learned potential and then loosely by DFT, which in a few left the potential's cell as it was.", "The energies of the metals with a U, and of O₂, F₂ and Cl₂, each have a shift that is fitted to measured formation enthalpies.", "The density takes Pu's mass number as 244.", "A label such as K1 counts that element's sites, in the structure's order.", "The formation energy is relative to bcc K, bcc Li, Pu's fitted energy and O₂'s fitted energy.", "Our list of phases has no other structure of this formula, so none was compared.", "The moments on plutonium are the spins alone, without the orbital moment, which opposes the spin and is usually as large or larger. The real moments on plutonium, and their order, may be quite different, or they may vanish.", "Plutonium has no stable isotope, so this crystal is radioactive.", "The formation energy isn't corrected for spin–orbit coupling.", "In our tests on NpO₂ and PuO₂, the gap in r²SCAN+U was 0.9 to 1.4 eV too narrow (against the measured gaps in McCleskey et al., J. Appl. Phys. 113, 013515, 2013).", "With spin–orbit coupling a gap in r²SCAN+U is usually too narrow, so it needn't be nearer the real one than the gap without.", "r²SCAN+U can choose the wrong magnetic order, or give one to a crystal that really has none."], "caution": "Some of these results are doubtful; see the notes after them.", "values": {"formation_energy_eV_per_atom": -2.254, "energy_above_hull_meV_per_atom": 77, "band_gap_eV": 1.67, "gap_is_direct": true, "least_direct_gap_eV": 1.67, "density_g_per_cm3": 5.78, "volume_Å3_per_atom": 14.48, "magnetic_order": "antiferromagnetic", "kind_of_order_is_decided_in_this_method": true, "net_moment_μB_per_formula_unit": 0.0, "band_gap_with_spin_orbit_eV": 1.26, "dimensions_of_bonding": 3, "is_polar": false, "nearest_neighbours_Å": {"Pu–O": 1.92, "Li–O": 2.24, "K–O": 2.88}, "neighbours": {"K1": "12 O at 2.94 Å [KO₁₂ cuboctahedron]", "K2": "12 O (3 at 2.88, 6 at 2.95 and 3 at 3.04 Å) [KO₁₂ cuboctahedron]", "Li": "6 O at 2.24 Å [LiO₆ octahedron]", "Pu": "6 O (3 at 1.92 and 3 at 2.10 Å) [PuO₆ octahedron]", "O1": "2 Pu at 2.10 Å (180° apart) and 4 K (2 at 2.94 and 2 at 3.04 Å)", "O2": "1 Pu at 1.92 Å, 1 Li at 2.24 Å and 4 K (1 at 2.88, 1 at 2.94 and 2 at 2.95 Å)"}, "shortest_distances_of_other_pairs_Å": {"K–Pu": 3.49, "K–Li": 3.57}, "lowest_mixture_of_other_formulas": [{"formula": "K2Pu2O7", "space_group": "P-1", "share_of_atoms": 0.44, "formation_energy_eV_per_atom": -2.598, "structure_is_by_analogy": true}, {"formula": "K2PuO4", "space_group": "I4/mmm", "share_of_atoms": 0.28, "formation_energy_eV_per_atom": -2.456, "structure_is_from": "the Materials Project"}, {"formula": "Li5PuO6", "space_group": "C2/m", "share_of_atoms": 0.16, "formation_energy_eV_per_atom": -2.348, "structure_is_from": "Alexandria"}, {"formula": "KO2", "space_group": "Immm", "share_of_atoms": 0.12, "formation_energy_eV_per_atom": -1.043, "structure_is_by_analogy": true}], "energy_above_that_mixture_meV_per_atom": 77}, "structure": {"cell": {"a": 5.881, "c": 7.252}, "sites": [["K", "1a", 0, 0, 0], ["K", "2d", "1/3", "2/3", 0.3483], ["Li", "1b", 0, 0, 0.5], ["Pu", "2d", "1/3", "2/3", 0.8297], ["O", "3e", 0.5, 0, 0], ["O", "6i", 0.1781, 0.8219, 0.6807]], "relaxed_in": "r²SCAN+U (U = 1 eV on Pu)", "before_relaxation": {"source": "a calculated one from the Alexandria database", "space_group": "P-3m1", "cell": {"a": 5.968, "c": 7.35}, "sites": [["K", "1a", 0, 0, 0], ["K", "2d", "1/3", "2/3", 0.3495], ["Li", "1b", 0, 0, 0.5], ["Pu", "2d", "1/3", "2/3", 0.8321], ["O", "3e", 0.5, 0, 0], ["O", "6i", 0.1787, 0.8213, 0.6825]]}}, "notes_on_the_results": {"notes": ["Through its 6 O, Li shares corners with 6 Pu. Through its 6 O, Pu shares corners with 3 Li and 3 Pu (Pu–O–Pu 180°). That count leaves out K.", "Occupations of the f shells' natural orbitals, out of 1 for each spin, with U = 1 eV on Pu: Pu, majority 0.99, 0.52, 0.50 × 2, 0.28, 0.24 × 2 and minority 0.34, 0.32 × 2, 0.23, 0.21 × 2, 0.00. These 5f orbitals are found without spin–orbit coupling, which would mix them, so the real states are combinations of them.", "The electrons with a U may settle in several states, and this is the lowest that a search found in this cell.", "The band gap is direct, at A."]}, "run_times": {"relaxation_and_ground_state": ["The learned potential PET-OMat, first guess at the structure, which DFT may not use (15 atoms): 8 s on 4 vCPUs (Intel Xeon).", "r²SCAN+U single point, 12 runs: from 11 s (15 atoms, 36 k-points, light settings) to 61 s (30 atoms, 18 k-points, spin-polarised, light settings) on 4 vCPUs (Intel Xeon), summing to 7.2 min.", "r²SCAN+U single point, 5 runs (spin-polarised): from 8 s (30 atoms, 24 k-points, light settings) to 41 s (15 atoms, 4×4×4 k-mesh) on 16 vCPUs, summing to 1.9 min.", "r²SCAN+U search for the lowest filling of the orbitals, 2 runs (15 atoms, 18 k-points, spin-polarised, light settings): 28 s to 2.0 min each on 4 vCPUs (Intel Xeon).", "r²SCAN+U relaxation (15 atoms, 4×4×4 k-mesh, spin-polarised, 6 steps): 41 s on 16 vCPUs (Intel Xeon).", "r²SCAN+U single point with band energies, 2 runs (15 atoms, 240 k-points, spin-polarised): 35 s (bands at 40 k-points) and 42 s (bands at 7 k-points) on 16 vCPUs (Intel Xeon).", "r²SCAN+U single point with band energies (15 atoms, 36 k-points, bands at 8 k-points, spin-polarised): 58 s on 4 vCPUs (Intel Xeon).", "r²SCAN+U+SOC single point with band energies, 2 runs (15 atoms, 36 k-points): 51 s (bands at 8 k-points) and 3.0 min (with a search for the band edges over many further k-points) on 16 vCPUs (Intel Xeon).", "Together these used 2.8 vCPU-hours."]}}